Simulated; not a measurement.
{"formula": "NaInSe2", "space_group": "R-3m", "property": "a U for most anions' p and metals' d shells, and the gap", "method": {"name": "ACBN0, starting from the crystal as relaxed in r²SCAN", "program": "Octopus 16.4; Quantum ESPRESSO 7.5", "run_in": "PBEsol+U by ACBN0", "as_run": ["Octopus calculated a U, less its J, for each shell below, from its own orbitals and occupations by ACBN0, self-consistently in PBEsol, without spin or spin–orbit coupling and with no atom moved."], "by_quantity": ["band gap: PBEsol with ACBN0's U's"], "in_general": "ACBN0 gives most anions' p shells and most metals' filled or filling d shells a U, from their Hartree–Fock energy, self-consistently in PBEsol without spin–orbit coupling. Its orbitals aren't orthogonalised, which can change gaps by 1 eV. A magnet starts from its ground state's order, and its orbitals' states aren't searched. On 67 crystals, four magnetic, our tests missed measured gaps by 0.5 eV on average, and by up to 2.4. Octopus calculates the U's and the bands, and Quantum ESPRESSO checks the gap with the same U's. Our own scripts read the gaps from them."}, "notes": ["Octopus calculated a U, less its J, for each shell below, from its own orbitals and occupations by ACBN0, self-consistently in PBEsol, without spin or spin–orbit coupling and with no atom moved.", "Hubbard U: In 4d 15.88 and Se 4p 4.90 eV. No other shell gets one. A state counts towards a U by its share on that shell, so the U is smaller, often by half, where the shell's band mixes with another.", "The band edges were sought on the k-mesh, and at the ground state's own edges and nearest valleys."], "structure": {"cell": {"a": 3.997, "c": 20.88}, "sites": [["Na", "3a", 0, 0, 0], ["In", "3b", 0, 0, 0.5], ["Se", "6c", 0, 0, 0.2406]], "relaxed_in": "r²SCAN", "starting_structure": "a measured one from the Crystallography Open Database"}, "values": {"band_gap_by_ACBN0_in_eV": 1.85, "mean_U_of_the_most_electronegative_anion's_p_shell_by_ACBN0_in_eV": 4.9}, "notes_on_the_results": {"notes": ["Band gap: those U's give 1.85 eV (Quantum ESPRESSO, which checks it, gives 1.89 eV). It is indirect, and the least direct one is 2.18 eV. In plain PBEsol, on the same structure, the gap is 0.98 eV."]}, "run_times": {"this_calculation": ["Octopus, PBEsol ACBN0 self-consistent DFT+U ground state with a second run without U (4 atoms, 32 k-points, 24×44×24 real-space grid): 2.7 min on 16 vCPUs (AMD EPYC)."]}}